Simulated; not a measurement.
{"formula": "Li3TaSeS3", "space_group": "R3m", "property": "band gap", "method": {"name": "HSE06, without phonons or spin–orbit coupling, but for the values that name the coupling", "program": "dft", "known_error": "In our tests on 150 semiconductors to which it gave 1 to 4 eV, HSE06 missed the measured gap by 0.3 eV on average, and was up to about 1 eV too narrow in ionic ones."}, "notes": ["The change that spin–orbit coupling makes to the gap is from HSE06 made self-consistent with it.", "In our tests on 16 gaps under 4 eV, HSE06 with the coupling was 0.2 eV narrower than measured on average, and it can be 1 eV narrower in an ionic crystal.", "Coordinates of k are in the reciprocal axes of the conventional cell."], "structure": {"cell": {"a": 8.664, "c": 10.182}, "sites": [["Li", "9b", 0.1638, 0.8362, 0], ["Ta", "3a", 0, 0, 0.1698], ["Se", "3a", 0, 0, 0.4052], ["S", "9b", 0.1913, 0.8087, 0.7601]], "relaxed_in": "r²SCAN+rVV10", "starting_structure": "a calculated one from the Open Quantum Materials Database"}, "values": {"band_gap_eV": 3.96, "gap_type": "indirect", "valence_top_at": "zone-boundary point k = (0.5, 0.5, 0)", "conduction_bottom_at": "zone-boundary point k = (0.5, 0, 0.5)", "least_direct_gap_eV": 4.25, "least_direct_gap_at": "zone-boundary point k = (0.5, 0, 0.5)", "band_gap_with_spin_orbit_eV": 3.9, "least_direct_gap_with_spin_orbit_eV": 4.2}, "ground_state": {"method": "r²SCAN+rVV10", "program": "dft", "energy_above_hull_meV_per_atom": 87, "band_gap_eV": 3.33, "band_gap_with_spin_orbit_eV": 3.27, "magnetic_order": "none"}, "run_times": {"this_property": ["HSE06 single point with band energies (8 atoms, 3×3×3 k-mesh, bands at 3 k-points): 16 s on 16 vCPUs (Intel Xeon).", "HSE06+SOC single point with band energies (8 atoms, 3×3×3 k-mesh, bands at 3 k-points): 2.8 min on 16 vCPUs (Intel Xeon).", "Together these used 49 vCPU-minutes."]}}